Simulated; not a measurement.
{"formula": "ScZr2Zn2", "space_group": "Cmcm", "property": "optical response and colour of a metal", "method": {"name": "r²SCAN", "program": "dft", "known_error": "In our tests on 21 metals, its reflectance near 633 nm missed the measured one by 4 percentage points in the median, but by 19 to 28 in copper, TiN and AuAl₂, and in an earlier test by 38 in VN."}, "notes": ["The spectrum is that of independent particles, without local fields or spin–orbit coupling. The free electrons' damping isn't calculated, but taken as 0.1 eV. The transitions between bands are smeared by 0.1 eV, and their lifetimes, which would smooth peaks and dips, are left out.", "A reflectance is a flat surface's at normal incidence, and the colour is that of its mirror reflection in daylight. They and ε are means over polarisations. The film is free-standing and has that mean ε, and the sunlight is AM1.5G. The sphere is far smaller than the wavelength, and a value for a range is a mean over photon energy.", "The lowest plasmon is taken as the first energy at which ε₁ rises through zero with an ε₂ under 2, or under 5 if that zero is sharp. The strongest peak of energy loss can lie far higher. Over 8 eV ε₁ often grazes zero, so the plasmon can be many eV wide, and another zero could have counted. Its energy hasn't been tested against measurement."], "structure": {"cell": {"a": 3.313, "b": 24.751, "c": 4.743}, "sites": [["Sc", "4c", 0, 0.1475, 0.25], ["Zr", "4c", 0, 0.7668, 0.25], ["Zr", "4c", 0, 0.9549, 0.25], ["Zn", "4c", 0, 0.3635, 0.25], ["Zn", "4c", 0, 0.5524, 0.25]], "relaxed_in": "r²SCAN", "starting_structure": "a calculated one from the Alexandria database"}, "values": {"unscreened_plasma_energy_of_free_electrons_eV": 2.5, "least_unscreened_plasma_energy_over_polarisations_eV": 1.69, "polarisation_of_plasmon_and_onset": "along a", "lowest_plasmon_eV": 14.69, "interband_onset_eV": null, "reflectance_percent": {"450 nm": 55, "550 nm": 56, "633 nm": 54, "650 nm": 55}, "permittivity_at_633_nm": {"ε1": 2.1, "ε2": 23}, "interband_ε2": {"0.5 eV": 45, "0.75 eV": 44, "1 eV": 39, "1.25 eV": 32, "1.5 eV": 28, "2 eV": 23, "3 eV": 15, "5 eV": 6.3}, "colour_CIELAB": {"L*": 79, "a*": -1, "b*": 0, "C*": 1}, "sunlight_absorbed_by_an_opaque_piece_percent": 43, "daylight_through_a_10_nm_film_percent": 20, "width_of_hyperbolic_range_eV": 0.0, "absorption_of_a_small_sphere_in_water_um2_per_um3": {"400 to 700 nm": 14, "700 to 1350 nm": 4.5}, "mean_interband_ε2_from_800_to_2500_nm": 37}, "ground_state": {"method": "r²SCAN", "program": "dft", "energy_above_hull_meV_per_atom": 29, "magnetic_order": "none"}, "notes_on_the_results": {"notes": ["The free electrons' plasma energy is 2.50 eV (3.2 along a, 1.7 along b and 2.4 along c). The plasmon is given for light polarised along a, where the crystal conducts best. That polarisation's ε₁ first rises through zero at 0.49 eV, but with an ε₂ of 32 that is too damped to count as a plasmon. The lowest zero that is sharp, or has little loss, is the plasmon at 14.69 eV.", "For light polarised along a, the ε₂ of the transitions between bands is already over 1 at 0.3 eV, the lowest energy that is looked at, so no onset is given. A clear window, in which it stays under 1 just above the plasmon, is looked for only where the plasmon lies under 5 eV.", "At 633 nm, depending on the polarisation, it reflects 54% along a, 53% along b and 56% along c, a contrast of 4 points by the unrounded values.", "The absorption of a small sphere of it in water has no strong, clear peak between 0.5 and 5 eV, but rises to 78 μm² per μm³ by 5 eV. The sphere's plasmon needs ε₁ near −3.5 and a small ε₂.", "From 5.43 eV to 5.94 eV, ε₁ is negative for one polarisation and positive for another, and that is the widest of several such stretches. But to count as hyperbolic it has to be larger in size than ε₂ in both, and no such range is 0.05 eV wide. Within that stretch it comes nearest at 5.60 eV, where ε is 0.37 + 6.0i along a, −1.1 + 6.4i along b and −1.6 + 5.1i along c."]}, "run_times": {"this_property": ["r²SCAN single point with independent-particle optics (10 atoms, 405 k-points, 147 bands, k·p interpolation between the k-points): 2.3 min on 4 vCPUs (AMD EPYC)."]}}